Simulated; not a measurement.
{"formula": "Ta2RuPd", "space_group": "P4/mmm", "property": "plasma frequency and Fermi velocity", "method": {"name": "r²SCAN", "program": "The DFT code and BoltzTraP2 26.3.1", "known_error": "In our tests on 28 metals, its plasma frequencies missed the measured ones by 13% in the median and were mostly too high, most of all in the magnets Fe and FeSn, at 1.7 and 2.6 times the measured."}, "notes": ["BoltzTraP2 interpolated the bands from 288 irreducible k-points. The sums over the Fermi surface are at 300 K, without spin–orbit coupling. The plasma frequency is Drude's, unscreened. All electrons are taken to have one mean free path λ, which isn't calculated. Correlations that make electrons heavier are left out."], "structure": {"cell": {"a": 2.903, "c": 7.597}, "sites": [["Ta", "2g", 0, 0, 0.2342], ["Ru", "1c", 0.5, 0.5, 0], ["Pd", "1d", 0.5, 0.5, 0.5]], "relaxed_in": "r²SCAN", "starting_structure": "a calculated one from the Alexandria database"}, "values": {"plasma_frequency_eV": 5.14, "rms_fermi_velocity_1e5_m_per_s": 4.83, "resistivity_times_mean_free_path_1e-16_ohm_m2": 9.91, "lowest_plasma_frequency_eV": 3.28, "highest_plasma_frequency_eV": 5.85, "resistivity_times_mean_free_path_along_best_axis_1e-16_ohm_m2": 7.59, "resistivity_times_mean_free_path_along_worst_axis_1e-16_ohm_m2": 25.3}, "ground_state": {"method": "r²SCAN", "program": "dft", "energy_above_hull_meV_per_atom": 130, "magnetic_order": "none"}, "notes_on_the_results": {"notes": ["The plasma frequency is 5.85 eV in the ab plane and 3.28 along c, with a root mean square of 5.14. On their own k-mesh, these sums have 0.69 states per eV and atom at the Fermi level.", "The resistivity times λ is 7.59 × 10⁻¹⁶ Ω m² in the ab plane and 25.3 along c, with a harmonic mean of 9.91."]}, "run_times": {"this_property": ["r²SCAN single point with band energies, 3 runs (4 atoms, 726 k-points): from 13 s (bands at 126 k-points) to 25 s (bands at 320 k-points) on 4 vCPUs (Intel Xeon), summing to 53 s.", "BoltzTraP2, band interpolation and Boltzmann transport, 2 runs (4 atoms): 10 s (5 bands, 126 irreducible k-points) and 12 s (6 bands, 288 irreducible k-points) on 4 vCPUs (Intel Xeon).", "Together these used 5.0 vCPU-minutes."]}}